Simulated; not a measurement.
{"formula": "Sc2Mo3O12", "space_group": "Pbcn", "property": "point defect", "of": {"defect": "Tb on Sc's site"}, "method": {"name": "HSE06 supercell at one k-point, with the atoms held where r²SCAN left them after a search in PBEsol, and corrected for its size, with the 4f electrons of Tb held in the core, as many as Tb³⁺ has", "program": "VASP 6.6.1, with our DFT code for the band gap and the permittivities, and pydefect 0.10.1 for the correction", "known_error": "This sort of defect wasn't checked systematically, but donors' levels deeper than 0.1 eV were 0.3 eV from measured ones on average, and anion vacancies' 0.5 eV; any level at which the 4f shell of Tb gains or loses an electron is missing, and so is any charge that needs one."}, "notes": ["Charges from +2 to −2 were calculated, in a supercell of 68 atoms whose images lie 9.6 Å apart. There, at one mean-value k-point, away from Γ, VASP relaxed 17 defect structures with PBEsol, and then, with r²SCAN, the best at each charge that the defect held. A relaxation stops, often at its first step in the second functional, once it is predicted to gain under 4 meV more in the first or 8 meV in the second, and that gain is counted. One that runs out of steps may have up to 50 meV left. The size correction (after Kumagai and Oba) uses a static permittivity of 8.4 to 9.1 by axis.", "The 4f electrons of Tb are held in the core, so any band edge, level or trapping that they would bring is left out.", "An electron that might trap itself beside it wasn't sought. This Tb has no valence electron left to give once the defect's charge is 0, so at +2 the further holes are on the host's atoms. Only the nearest neighbours are listed, so longer bonds may be left out.", "In such a compound of Mo, HSE06's gap may be too wide as well as too narrow, and the levels' depths err with it.", "The remaining notes are on the crystal's structure and ground state.", "In a wide-gap oxide of Ti, V, Nb, Ta, Mo or W, the gap in r²SCAN is typically 0 to 15% below the measured edge of absorption, by our tests."], "caution": "Some of these results are doubtful; see the notes after them.", "values": {"host_band_gap_eV": 5.14, "stable_charges": null, "transition_levels": [{"charges": "+2/0", "above_valence_band_eV": null, "below_conduction_band_eV": null}]}, "structure": {"cell": {"a": 13.296, "b": 9.591, "c": 9.686}, "sites": [["Sc", "8d", 0.119, 0.2492, 0.0349], ["Mo", "4c", 0, 0.9753, 0.25], ["Mo", "8d", 0.1447, 0.3968, 0.3804], ["O", "8d", 0.0275, 0.3231, 0.4225], ["O", "8d", 0.0592, 0.13, 0.8749], ["O", "8d", 0.0909, 0.0824, 0.1706], ["O", "8d", 0.1402, 0.4216, 0.9074], ["O", "8d", 0.1709, 0.3638, 0.2049], ["O", "8d", 0.2386, 0.3226, 0.4859]], "relaxed_in": "r²SCAN", "starting_structure": "a calculated one from the Materials Project"}, "ground_state": {"method": "r²SCAN", "program": "our DFT code", "energy_above_hull_meV_per_atom": 0, "magnetic_order": "none"}, "notes_on_the_results": {"notes": ["VASP then ran HSE06 on three of the defect's structures and on the perfect cell, with the atoms held. Those are the states that were stable in r²SCAN or might become so, and the hybrid hasn't tested any other charge. The valence-band top is the perfect cell's highest level, moved by r²SCAN's step from its k-point to the true top, and the gap of 5.1 eV is HSE06's by our DFT code.", "The study in r²SCAN has these doubts. A hole traps itself beside it by 0.64 eV, and in the perfect crystal by 0.63 eV, so the defect hardly binds it, and the energy and levels at a charge of +1 aren't counted. Whether a charge more positive than 0 is stable isn't known, since that turns on an energy that this method can't give. The hybrid ran only on its structures, so a level beside a charge of +1 isn't settled here either.", "As the Fermi level rises through the gap, the defect's charge seems to go from +2 to 0. (+2/0) isn't settled, and came out 0.41 eV above the valence-band top and 4.73 eV below the conduction-band bottom. It takes more than one electron at once, but there the charge +1 lies 0.05 eV higher, so near that a negative U isn't shown. No negative state was found to be stable in the gap.", "Counting from the valence-band top, the study from r²SCAN's energies, in the same gap, has (+2/+1) unsettled at 0.01 eV; (+1/0) at 0.64 eV. That study's energy at a charge of +1 isn't plain r²SCAN's, whose self-interaction tends to spread a carrier. The trapped hole's energy is taken from its orbital, as calculated in the same structure without that carrier. Not all of that study's levels are settled.", "At a charge of 0, it has 6 O at 2.21 to 2.27 Å, where Sc had 6 O at 2.07 to 2.11 Å. At a charge of +2, it has 6 O at 2.15 to 2.39 Å, where Sc had 6 O at 2.07 to 2.11 Å, and lies 0.4 Å off the site, and 2 O atoms have moved 1.0 to 1.1 Å off their sites, and two O have formed a bond of 1.51 Å.", "At a charge of +2, HSE06 leaves a force of 1.9 eV/Å, net of any in the perfect cell, on an atom, so that state might gain up to some tenths of an eV by relaxing. With self-interaction taken out, the study in r²SCAN traps a hole 0.64 eV from the valence-band top, at a charge of +1. Methods can differ by half an eV or more on such a carrier, even on one structure."]}, "run_times": {"this_property": ["Our DFT code, r²SCAN single point (68 atoms, 8 k-points): 30 s on 4 vCPUs (Intel Xeon 6975P-C).", "Our DFT code, HSE06 single point with band energies (68 atoms, 4 k-points, bands at 4 k-points): 8.2 min on 32 vCPUs (AMD EPYC).", "Our DFT code, r²SCAN single point with band energies (68 atoms, 3×3×3 k-mesh, bands at 4 k-points): 43 s on 4 vCPUs (AMD EPYC 9R45).", "Our DFT code, r²SCAN DFPT Γ-point phonons, permittivity and Born charges with their ground state (68 atoms, 8 k-points, further k-points of its own for the field's response): 12 s on one H100 GPU.", "pydefect, finite-size charge corrections, 22 runs: 2 to 5 s each on 4 vCPUs (AMD EPYC), summing to 57 s.", "Its runs, timed or not, include those on the perfect crystal, and the semilocal search for the defect's structures."]}}